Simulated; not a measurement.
{"formula": "Ba2InBi2", "space_group": "Cmc2_1", "property": "orbital make-up of the electronic states", "method": {"name": "r²SCAN+rVV10, with Löwdin's projections of the states", "program": "our DFT code", "known_error": "In our tests on 61 crystals, our DFT code and VASP agreed within 0.05 eV on a centre and 1 point on a share nine times in ten, but another choice of orbitals often changes a share by 10 to 60% of itself, and typically moves a centre by 0.1 eV, or by 0.3 for an early metal's d and 0.7 for a metal's p."}, "notes": ["Our DFT code projects the states on free atoms' orbitals, made orthogonal by Löwdin's method, and our own script averages over energy, so counts and shares are approximate.", "A shell's centre is the mean energy of the middle 80% of its filled states, over all its element's atoms, and its marks are the means around their 10% and 90% points. Its count includes its share of the bonds, so a formally empty shell has one too.", "Energies are from the Fermi level, and states are counted down to −17 eV. A shell may have gaps between its marks, so its centre is a mean and needn't be a level. Weight in a distant band can pull a mark far out, and the centre too.", "Densities of states are of both spins, and are converged to about 5%, except beside narrow peaks and in dips. Those at the Fermi level are averaged over about 0.1 eV, so beside a steep edge they take in its tail.", "The rest of the states lies in shells that aren't named, such as most elements' outer s, or in no orbital, as between the atoms. Most metals' empty p shells aren't projected on, so their neighbours' counts and shares take in part of that weight.", "The empty d shell of Ba is projected on for the shares, and not for the counts.", "The d shell of Ba is wide enough to take in part of the neighbours' states, so its weight at the Fermi level can be too high.", "These states are calculated without spin–orbit coupling, which would split Ba 5p, Bi 6p and In 5p."], "caution": "The crystal's structure or ground state is in some doubt; see the notes after the results.", "structure": {"cell": {"a": 4.975, "b": 18.279, "c": 9.159}, "sites": [["Ba", "4a", 0, 0.0323, 0], ["Ba", "4a", 0, 0.2026, 0.3564], ["In", "4a", 0, 0.4087, 0.1439], ["Bi", "4a", 0, 0.1729, 0.7377], ["Bi", "4a", 0, 0.4393, 0.7863]], "relaxed_in": "r²SCAN+rVV10", "starting_structure": "a calculated one from the Alexandria database"}, "values": {"filled_shells": {"Ba 5p": {"electrons_per_atom": 6.0, "centre_eV": -14.49, "lower_mark_eV": -14.7, "upper_mark_eV": -14.1}, "In 5s": {"electrons_per_atom": 1.4, "centre_eV": -5.4, "lower_mark_eV": -8.4, "upper_mark_eV": -1.2}, "In 5p": {"electrons_per_atom": 2.0, "centre_eV": null, "lower_mark_eV": null, "upper_mark_eV": -1.3}, "Bi 6s": {"electrons_per_atom": 1.8, "centre_eV": -10.81, "lower_mark_eV": -11.5, "upper_mark_eV": -8.8}, "Bi 6p": {"electrons_per_atom": 4.3, "centre_eV": -2.16, "lower_mark_eV": -4.4, "upper_mark_eV": -1.1}}, "states_at_the_fermi_level_per_eV_per_atom": 0.37, "mean_states_per_eV_per_atom_in_ranges_from_the_fermi_level": {"−1.5 to 0 eV": 0.3, "−0.3 to 0 eV": 0.4, "0 to 0.3 eV": 0.27, "0 to 1.5 eV": 0.67}, "shares_at_the_fermi_level_percent": {"Bi 6p": 35, "Ba 5d": 25, "In 5s": 18, "In 5p": 11, "Bi 6s": 4, "the rest": 7}, "states_at_the_fermi_level_per_eV_per_atom_of_its_element": {"Ba 5d": 0.23, "In 5s": 0.33, "In 5p": 0.21, "Bi 6s": 0.04, "Bi 6p": 0.33}}, "ground_state": {"method": "r²SCAN+rVV10", "program": "our DFT code", "energy_above_hull_meV_per_atom": 70, "magnetic_order": "none"}, "notes_on_the_results": {"notes": ["Part of In 5p lies far down, among the s bands, which pull its lower mark down to −11.3 eV, and can pull its centre too, which comes out at −3.55 eV, so neither is given as a value.", "Within 1.5 eV of the Fermi level the density of states, per eV and atom and averaged over about 0.1 eV, is highest (1.26) at +1.35 eV. Within 1.5 eV of the Fermi level it is lowest (0.007) at −0.80 eV.", "The remaining notes are on the crystal's structure and ground state.", "Started from a learned potential's guess instead, DFT relaxes the crystal into another form, with space group Cmc2_1 and 39.21 Å³ per atom, which is 4 meV per atom lower."]}, "run_times": {"this_property": ["Our DFT code, r²SCAN+rVV10 single point with density of states, 2 runs (10 atoms, 256 k-points, 1,372-point k-mesh for the density of states): 2.0 to 2.2 min each on 16 vCPUs (AMD EPYC).", "Of these, the runs added for the analysis of the shells (methods run: r²SCAN+rVV10) used 32 vCPU-minutes.", "Of these, the runs added for the analysis of the Fermi level (methods run: r²SCAN+rVV10) used 35 vCPU-minutes.", "A calculation may also rest on runs that weren't added for it."]}}